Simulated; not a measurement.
{"formula": "CeAgH2Br8", "space_group": "P-1", "property": "electric field gradients and quadrupole couplings", "method": {"name": "r²SCAN+rVV10", "program": "dft", "known_error": "In our tests on 74 crystals, none a known magnet or with a U, 83 quadrupole couplings lay typically 10% from the measured ones, but small ones can be far off, and in four salts with nearly degenerate d orbitals Fe's Mössbauer splittings were mostly 1.6 to 3 times too large."}, "notes": ["The gradients are for atoms at rest. Vzz is the tensor's principal value of largest size. A coupling is the size of eQVzz/h, for the isotope's tabulated quadrupole moment Q (Stone, IAEA, INDC(NDS)-0833, 2021). A site's number counts its element's sites in the structure's order.", "Spin–orbit coupling is left out, which can move the gradients at and beside Ce. In our tests it moved some heavy elements' by next to nothing, and Bi's in Bi₂Se₃ by over half.", "The gradients are those of the magnetic state, whose order, uneven filling of the orbitals or slight distortion can give a site a gradient or an asymmetry that the structure's symmetry forbids. Where it makes a site's atoms differ, the largest is given. An NQR line leaves out the hyperfine field of that order, which would split it.", "Our tests had no ²H.", "The remaining notes are on the crystal's structure and ground state.", "r²SCAN leaves the 4f electron of trivalent Ce at the Fermi level, which can make an insulator a metal. A partly filled 4f shell has several states in r²SCAN, and a calculation can end in one that is up to 0.1 eV per atom above the lowest.", "r²SCAN+rVV10 can choose the wrong magnetic order, or give one to a crystal that really has none."], "caution": "Some of these results are doubtful; see the notes after them.", "values": {"sites": {"Ag": {"Vzz_1e21_V_per_m2": -9.0, "asymmetry": 0.17}, "Ce": {"Vzz_1e21_V_per_m2": null}, "H": {"Vzz_1e21_V_per_m2": 1.65, "asymmetry": 0.03, "isotope": "2H", "quadrupole_coupling_size_MHz": 0.114, "highest_NQR_line_MHz": 0.086}, "Br1": {"Vzz_1e21_V_per_m2": 29.2, "asymmetry": 0.56, "Vzz_axis": "towards a neighbouring Ag", "isotope": "79Br", "quadrupole_coupling_size_MHz": 218, "highest_NQR_line_MHz": 115}, "Br2": {"Vzz_1e21_V_per_m2": -7.17, "asymmetry": 0.81, "Vzz_axis": "at 88° to the line to its nearest atom, an H", "isotope": "79Br", "quadrupole_coupling_size_MHz": 53.5, "highest_NQR_line_MHz": 29.5}, "Br3": {"Vzz_1e21_V_per_m2": 29.1, "asymmetry": 0.56, "Vzz_axis": "towards a neighbouring Ag", "isotope": "79Br", "quadrupole_coupling_size_MHz": 217, "highest_NQR_line_MHz": 114}, "Br4": {"Vzz_1e21_V_per_m2": 59.9, "asymmetry": 0.18, "Vzz_axis": "along b (towards a neighbouring H)", "isotope": "79Br", "quadrupole_coupling_size_MHz": 447, "highest_NQR_line_MHz": 225}}}, "structure": {"cell": {"a": 6.776, "b": 7.582, "c": 7.009, "alpha": 89.92, "beta": 96.46, "gamma": 106.8}, "sites": [["Ag", "1a", 0, 0, 0], ["Ce", "1c", 0, 0.5, 0], ["H", "2i", 0.2659, 0.8817, 0.3832], ["Br", "2i", 0.2509, 0.8313, 0.8712], ["Br", "2i", 0.2402, 0.5621, 0.3493], ["Br", "2i", 0.2514, 0.2993, 0.8704], ["Br", "2i", 0.2677, 0.0735, 0.3849]], "relaxed_in": "r²SCAN+rVV10", "starting_structure": "a calculated one from the Alexandria database"}, "ground_state": {"method": "r²SCAN+rVV10", "program": "dft", "energy_above_hull_meV_per_atom": 30, "magnetic_order": "antiferromagnetic"}, "notes_on_the_results": {"notes": ["In 10²¹ V/m², Vzz comes out as −6.7 (asymmetry 0.14) at Ce. That isn't given as a value, since the f shell may be partly filled, and this calculation can't be relied on for which of its orbitals are filled.", "By Löwdin's projections, Br1's p orbital along the axis of Vzz holds 1.63 electrons, and the two across it 1.82 each on average; Br3's p orbital along the axis of Vzz holds 1.63 electrons, and the two across it 1.82 each on average; Br4's p orbital along the axis of Vzz holds 1.33 electrons, and the two across it 1.96 each on average. These counts move charge from anions to cations, so they compare only between sites with like neighbours, and to about 0.03 electron. In our tests such counts followed large changes of a gradient, but not always those of about 10%.", "Where the asymmetry is near 1, Vzz's sign and axis say little.", "The remaining notes are on the crystal's structure and ground state.", "In r²SCAN+rVV10, a gap as narrow as this crystal's is often half the real one, or less.", "Its Ce comes out tetravalent, with no moment, which is doubtful in a compound without N, O, F or Cl: in our tests Ce was trivalent in all 30 such compounds that had a gap and a measured structure, though most of their formulas ask for that. So the real crystal, if it exists, may have moments on Ce, and then a narrower gap or none, whatever the method's usual error."]}, "run_times": {"this_property": ["r²SCAN+rVV10 single point with electric field gradients (24 atoms, 60 k-points, spin-polarised): 1.8 min on 16 vCPUs (Intel Xeon).", "r²SCAN+rVV10 single point (24 atoms, 60 k-points, spin-polarised): 2.6 min on 16 vCPUs (Intel Xeon).", "Together these used 71 vCPU-minutes."]}}